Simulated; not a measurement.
{"formula": "MgZnSe2", "space_group": "Pmn2_1", "property": "point defect", "of": {"defect": "interstitial H"}, "method": {"name": "r²SCAN+rVV10 supercell at one k-point, searched from several starting structures in PBEsol, corrected for its size, and set against HSE06's band edges", "program": "VASP 6.6.1, with our DFT code for the band edges and the permittivity, and pydefect 0.10.1 for the correction", "known_error": "Hydrogen's levels were 0.07 eV from measured ones on average in eight semiconductors; formation energies were 0.5 eV off for Schottky and Frenkel pairs, nearly all in halides, and a like calculation of neutral oxygen vacancies was 0.8 eV off."}, "notes": ["Charges from +1 to −1 were calculated, in a supercell of 48 atoms whose images lie 10.0 Å apart. There, at one mean-value k-point, away from Γ, VASP relaxed twelve defect structures with PBEsol, and then, with r²SCAN+rVV10, the best at each charge that the defect held. A relaxation stops, often at its first step in the second functional, once it is predicted to gain under 4 meV more in the first or 8 meV in the second, and that gain is counted. One that runs out of steps may have up to 50 meV left. The size correction (after Kumagai and Oba) uses a static permittivity of 7.8 to 8.0 by axis.", "H₂ is taken as no richer than at 1000 K and 1 bar, and all else is at 0 K.", "Only its likeliest places were calculated, so a lower one may have been missed. Only the nearest neighbours are listed, so longer bonds may be left out. HSE06 often makes so wide a gap too narrow, by a few tenths of an eV or, in the widest, by over 2 eV, so levels may lie further from one edge or both than is given, and one just inside the true gap may be missed. The edges' error also passes into the formation energies of charged states, and of those with a shallow or localised carrier.", "The remaining notes are on the crystal's structure and ground state.", "The gap in r²SCAN+rVV10 is typically 20 to 30% too narrow, by our tests."], "caution": "Some of these results are doubtful; see the notes after them.", "structure": {"cell": {"a": 4.08, "b": 8.203, "c": 5.783}, "sites": [["Mg", "2a", 0, 0.1315, 0], ["Zn", "2a", 0, 0.6188, 0.004], ["Se", "2a", 0, 0.3832, 0.264], ["Se", "2a", 0, 0.8679, 0.2374]], "relaxed_in": "r²SCAN+rVV10", "starting_structure": "a calculated one from the Alexandria database"}, "values": {"host_band_gap_eV": 2.98, "stable_charges": [1, -1], "transition_levels": [{"charges": "+1/-1", "above_valence_band_eV": 1.64, "below_conduction_band_eV": 1.34}], "formation_energy_with_fermi_level_at_valence_band_top_eV": {"+1": 0.5, "-1": 3.77}, "formation_energy_with_fermi_level_in_mid_gap_eV": 1.99, "growth_for_these_energies": {"favours_the_defect": "most", "chemical_potentials_from_elements_at_0_K_eV": {"H": -0.71}, "in_equilibrium_with": ["H₂ gas at 1000 K and 1 bar"]}}, "ground_state": {"method": "r²SCAN+rVV10", "program": "our DFT code", "energy_above_hull_meV_per_atom": 25, "magnetic_order": "none"}, "notes_on_the_results": {"notes": ["Aligned by the mean electrostatic potential, HSE06's valence-band top lies 0.34 eV below r²SCAN+rVV10's, and its conduction-band bottom 0.16 eV above r²SCAN+rVV10's, whose gap is 2.48 eV with the supercell's settings. Unless it is said below, a deep level stays put while those edges move, so its depth changes by that edge's shift.", "The level (+1/−1) takes more than one electron at once (negative U), and there the charge 0 lies 0.45 eV higher with its electron self-trapped (and its self-interaction taken out).", "At a charge of +1, it has 1 Se at 1.49 Å, and one Zn atom has moved 0.7 Å away from it. At a charge of −1, it has 3 Mg at 1.97 to 2.05 Å.", "The following capture's numbers are only for information, and aren't settled, since one of its two states is never stable. At a charge of 0 the defect can capture a hole from the valence-band top, which frees 2.09 eV. The atoms then move, by 3.8 amu^½ Å in mass-weighted distance, and give 0.99 eV to phonons, so the emission peaks at 1.10 eV. Of that relaxation, 0.11 eV is the correction for the cell's size, mostly for the ions' polarisation beyond it. The motion and its forces are only those within the cell. By the forces that set off that motion, the phonons' mean energy is 139 meV, and so the Huang–Rhys factor is 7.1. That makes the band 0.87 eV wide at half its height in the cold, and 0.88 eV at 300 K. The two states' parabolas cross 0.31 eV up, which is the classical barrier to capture without light. Any error in HSE06's gap passes into these energies. This capture is at the level (+1/0), 2.09 eV above the valence-band top and 0.89 eV below the conduction-band bottom. That isn't among the levels above, since the state at a charge of 0 misses being stable by 0.45 eV where it comes nearest. In that state the electron traps itself. 38% of its orbital is on one Se, with 21% on one Zn and 13% on one H nearby. The Se's bond to H, of 1.49 Å, lengthens by 0.31 Å, its 2 bonds to Zn, of 2.54 Å, shorten by 0.09 Å, and its bond to Mg, of 2.63 Å, shortens by 0.08 Å. The Se moves 0.22 Å relative to those neighbours.", "With the Fermi level at the valence-band top, the formation energy is 2.59 eV at a charge of 0. By these runs that charge is never stable.", "Another form of this crystal is 1 meV per atom lower, so this one may be unstable to a distortion that this supercell can't hold."]}, "run_times": {"this_property": ["Our DFT code, r²SCAN single point, 2 runs (8 atoms): 10 s (48 k-points) and 13 s (210 k-points) on 4 vCPUs.", "Our DFT code, r²SCAN single point with band energies, 3 runs (8 atoms): from 6 s (48 k-points, bands at 4 k-points) to 13 s (48 k-points, bands at 87 k-points) on 4 vCPUs (AMD EPYC), summing to 26 s.", "Our DFT code, HSE06 single point (8 atoms, 64 k-points): 44 s on 16 vCPUs (Intel Xeon).", "Our DFT code, r²SCAN DFPT Γ-point phonons, permittivity and Born charges with their ground state (8 atoms, 80 k-points, 350-point k-mesh for the density and further k-points of its own for the field's response): 2.2 min on 4 vCPUs (AMD EPYC 9R45).", "pydefect, finite-size charge corrections, 17 runs: 2 to 3 s each on 4 vCPUs, summing to 37 s.", "Its runs, timed or not, include those on the perfect crystal, and any on an element, but not those behind its hull of competing phases."]}}